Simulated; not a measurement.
{"formula": "Ho5Tl3", "space_group": "P6_3/mcm", "property": "Bader charges", "method": {"name": "r²SCAN, with Bader's analysis of the density", "program": "our DFT code", "known_error": "In our tests on ten compounds of lanthanides with 4f in the core, our DFT code's charge on the lanthanide was 0.03 to 0.08 e higher than VASP's, and no other element's differed by more."}, "notes": ["Sites are numbered by element in the order of the structure's list, and are given only where an element's atoms differ by 0.05 e or more.", "A Bader charge is not an oxidation state: in a salt it's usually smaller, and in an alloy it also counts how the atoms share the space.", "Our own script averages the atoms' charges, and gives any maximum of the density on a bond between two like atoms of a non-metal or metalloid to those atoms.", "Electrons between the atoms, as in an electride, count as an atom's unless the density has a maximum there.", "The values leave out spin–orbit coupling.", "The remaining notes are on the crystal's structure and ground state.", "Ho is calculated as trivalent, with its 4f electrons held in the core, so their moment and levels are left out. Its PAW file is pslibrary's, regenerated with an added f projector that was set by agreement with VASP.", "The ground state's values with spin–orbit coupling are our DFT code's without it, plus the changes that VASP finds in r²SCAN, since our DFT code can't add it with our PAW files that hold 4f electrons in the core."], "caution": "The crystal's structure or ground state is in some doubt; see the notes after the results.", "structure": {"cell": {"a": 8.916, "c": 6.593}, "sites": [["Ho", "4d", "1/3", "2/3", 0], ["Ho", "6g", 0.2365, 0, 0.25], ["Tl", "6g", 0.5979, 0, 0.25]], "relaxed_in": "r²SCAN", "starting_structure": "a calculated one from the Materials Project"}, "values": {"mean_charges_e": {"Ho": 1.25, "Tl": -2.08}, "charges_of_unlike_sites_e": {"Ho1": 1.39, "Ho2": 1.15}, "mean_basin_volumes_Å3": {"Ho": 21.8, "Tl": 39.3}}, "ground_state": {"method": "r²SCAN", "program": "our DFT code", "energy_above_hull_meV_per_atom": 12, "magnetic_order_without_4f_moments": "none"}, "notes_on_the_results": {"notes": ["The remaining notes are on the crystal's structure and ground state.", "Only estimates put some other structures of this formula higher, so one may still be lower. They rest on stored DFT results in VASP's r²SCAN, shifted by a fit to the scale of our DFT code's r²SCAN. Only the shift depends on structures that a learned potential relaxed.", "Its lanthanide's own metal may have a lower magnetic order or stacking than we have counted, which could raise the energy above the hull slightly.", "In r²SCAN the crystal came out without moments, but a metal with much Ho can have a lower state with weak 5d moments, as the element has. Its formation energy, and any height above the hull, would then be slightly too high."]}, "run_times": {"this_property": ["Our DFT code, r²SCAN single point with Bader charges (16 atoms, 288 k-points): 15 s on 16 vCPUs (AMD EPYC)."]}}